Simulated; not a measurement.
{"formula": "MgIn2Te2Se2", "space_group": "C2", "property": "effective masses", "method": {"name": "r²SCAN+rVV10 without spin–orbit coupling or phonons, as the bare bands' conductivity masses, averaged over each edge's carriers at 300 K", "program": "The DFT code and BoltzTraP2 26.3.1", "known_error": "In our tests against HSE06 with spin–orbit coupling, r²SCAN's mean masses were 8% off for the electrons of 12 semiconductors and 13% off for the holes of nine, which were mostly too light."}, "notes": ["A carrier's mass is the harmonic mean over directions.", "The distance to the next band is the least at one k-point, among the states within 0.1 eV of the edge.", "Spin–orbit coupling on its heavy atoms can change the masses markedly.", "The remaining notes are on the crystal's structure and ground state.", "The gap in r²SCAN+rVV10 is typically 20 to 30% too narrow, by our tests.", "With spin–orbit coupling a gap in r²SCAN+rVV10 is usually too narrow, so it needn't be nearer the real one than the gap without."], "values": {"electron_mass_mₑ": 0.2, "electron_masses_by_direction_mₑ": {"at 7° from a": 0.17, "at 7° from the normal to the ab plane": 0.21, "along b": 0.22}, "electron_density_of_states_mass_mₑ": 0.19, "effective_density_of_conduction_states_at_300_K_per_cm3": 2.1e+18, "conduction_bottom_at": "Γ", "distance_to_the_next_conduction_band_eV": 0.8, "hole_mass_mₑ": 0.47, "hole_masses_by_direction_mₑ": {"along a": 0.18, "along b": 1.3, "normal to the ab plane": 12}, "hole_density_of_states_mass_mₑ": 1.3, "effective_density_of_valence_states_at_300_K_per_cm3": 3.6e+19, "valence_top_at": "Γ", "distance_to_the_next_valence_band_eV": 0.18}, "structure": {"cell": {"a": 8.548, "b": 11.88, "c": 6.066, "beta": 133.76}, "sites": [["Mg", "2a", 0, 0, 0], ["In", "2a", 0, 0.5098, 0], ["In", "2b", 0, 0.2686, 0.5], ["Te", "4c", 0.225, 0.6492, 0.5089], ["Se", "4c", 0.2443, 0.8795, 0.9829]], "relaxed_in": "r²SCAN+rVV10", "starting_structure": "a calculated one, made by putting other elements into a structure from the Materials Project or the Crystallography Open Database and relaxing it with the learned potential PET-OMat"}, "ground_state": {"method": "r²SCAN+rVV10", "program": "dft", "energy_above_hull_meV_per_atom": 41, "magnetic_order": "none"}, "run_times": {"this_property": ["r²SCAN+rVV10 single point with band energies, 2 runs (7 atoms, 45 k-points): 17 s (bands at 5 k-points) and 30 s (bands at 75 k-points) on 4 vCPUs (AMD EPYC).", "r²SCAN+rVV10 single point with band energies, 4 runs (7 atoms, 45 k-points): from 18 s (bands at 269 k-points) to 30 s (bands at 320 k-points) on 16 vCPUs (AMD EPYC), summing to 92 s.", "BoltzTraP2, band interpolation and Boltzmann transport (7 atoms, 4 bands, 607 irreducible k-points): 31 s on 4 vCPUs (AMD EPYC).", "Together these used 30 vCPU-minutes."]}}